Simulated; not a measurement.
{"formula": "In8As7P", "space_group": "F-43m", "property": "point defect", "of": {"defect": "interstitial H"}, "method": {"name": "HSE06 supercell at one k-point, with the atoms held where r²SCAN+rVV10 left them after a search in PBEsol, and corrected for its size", "program": "VASP 6.6.1, with our DFT code for the band gap and the permittivities, and pydefect 0.10.1 for the correction", "known_error": "Hydrogen's levels were 0.09 eV from measured ones on average in eight semiconductors."}, "notes": ["A shallow level's depth isn't the hybrid's own, since the model takes its mass and permittivity from the study in r²SCAN."], "caution": "Some of these results are doubtful; see the notes after them.", "structure": {"cell": {"a": 12.114}, "sites": [["In", "16e", 0.1251, 0.1251, 0.1251], ["In", "16e", 0.6228, 0.6228, 0.6228], ["As", "4a", 0, 0, 0], ["As", "24g", 0.5004, 0.25, 0.25], ["P", "4b", 0.5, 0.5, 0.5]], "relaxed_in": "r²SCAN+rVV10", "starting_structure": "an ordered model of a disordered alloy, made by putting other elements into a structure from the Materials Project or the Crystallography Open Database and relaxing it with the learned potential PET-OMat"}, "values": {"host_band_gap_eV": 0.53, "stable_charges": [1, 0], "transition_levels": [{"charges": "+1/0", "above_valence_band_eV": 0.53, "below_conduction_band_eV": 0.0, "kind": "shallow donor"}]}, "ground_state": {"method": "r²SCAN+rVV10", "program": "our DFT code", "energy_above_hull_meV_per_atom": 2, "magnetic_order": "none"}, "notes_on_the_results": {"notes": ["Charges from +1 to −1 were calculated, in a supercell of 64 atoms whose images lie 12.1 Å apart. There, at one mean-value k-point, away from Γ, VASP relaxed twelve defect structures with PBEsol, and then, with r²SCAN+rVV10, the best at each charge that the defect held. A relaxation stops, often at its first step in the second functional, once it is predicted to gain under 4 meV more in the first or 8 meV in the second, and that gain is counted. One that runs out of steps may have up to 50 meV left. The size correction (after Kumagai and Oba) uses a static permittivity of 14.5, from our DFT code's perturbation theory with r²SCAN. That functional gives this crystal a direct gap of only 0.26 eV, so the permittivity is a rough one, from a coarse k-mesh that avoids the points of high symmetry.", "VASP then ran HSE06 on two of the defect's structures and on the perfect cell, with the atoms held. Those are the states that were stable in r²SCAN or might become so, and the hybrid hasn't tested any other charge. The valence-band top is the perfect cell's highest level, moved by r²SCAN's step from its k-point to the true top, and the gap of 0.5 eV is HSE06's by our DFT code.", "As the Fermi level rises through the gap, the defect's charge goes from +1 to 0. (+1/0) is shallow: no deeper state of its electron was found, and a hydrogen-like model with a calculated band mass of 0.051 free-electron masses binds it by under 0.01 eV. No negative state was found to be stable in the gap.", "Counting from the valence-band top, the study from r²SCAN+rVV10's energies, in the same gap, has (+1/0) shallow, under 0.01 eV from the conduction-band bottom by a hydrogen-like model.", "At a charge of +1, it has 1 P at 1.40 Å.", "In HSE06 some of the charge is in a band at a charge of 0, so that state is left out.", "These further numbers aren't settled. A state at a charge of 0 isn't counted, since some of the charge is in a band. If it is counted, then by HSE06's own states, at +1 and 0, (+1/0) lies 0.96 eV inside the conduction band. The energy of so spread an electron depends on the cell. At its one k-point, the perfect crystal's lowest empty level lies 1.19 eV above the conduction-band bottom, and the electron gains up to 0.07 eV by exchange with itself.", "Only its likeliest places were calculated, so a lower one may have been missed. With so narrow a gap in r²SCAN the bands are far from parabolic, so the band mass is rough, and so is a shallow level's depth. Only the nearest neighbours are listed, so longer bonds may be left out.", "The remaining notes are on the crystal's structure and ground state.", "In r²SCAN+rVV10, a gap as narrow as this crystal's is often half the real one, or less."]}, "run_times": {"this_property": ["Our DFT code, r²SCAN single point, 2 runs (16 atoms): 9 s (3×3×3 k-mesh) and 18 s (5×5×5 k-mesh) on 4 vCPUs (AMD EPYC).", "Our DFT code, r²SCAN single point with band energies (16 atoms, 4×4×4 k-mesh, bands at 32 k-points): 14 s on 16 vCPUs (AMD EPYC).", "Our DFT code, r²SCAN single point with band energies, 3 runs (16 atoms, 4×4×4 k-mesh): from 13 s (bands at 2 k-points) to 17 s (bands at 4 k-points) on 4 vCPUs (AMD EPYC), summing to 45 s.", "Our DFT code, HSE06 single point (16 atoms, 4×4×4 k-mesh): 1.7 min on 16 vCPUs (AMD EPYC).", "Our DFT code, HSE06 single point with band energies (16 atoms, 4×4×4 k-mesh, bands at 2 k-points): 2.8 min on 16 vCPUs (AMD EPYC).", "Our DFT code, r²SCAN DFPT permittivity and Born charges with their ground state (16 atoms, 3×3×3 k-mesh): 91 s on 16 vCPUs (AMD EPYC).", "Our DFT code, r²SCAN DFPT Γ-point phonons with their ground state (16 atoms, 3×3×3 k-mesh): 12 min on 16 vCPUs (AMD EPYC).", "pydefect, finite-size charge corrections, 13 runs: 2 to 3 s each on 4 vCPUs, summing to 29 s.", "Its runs, timed or not, include those on the perfect crystal, and the semilocal search for the defect's structures."]}}